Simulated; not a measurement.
{"formula": "SbO2", "space_group": "C2/c", "property": "refractive index and optical absorption", "method": {"name": "r²SCAN by independent particles, moved to HSE06's gap, without excitons, local fields, phonons or spin–orbit coupling", "program": "dft", "known_error": "In our tests on 54 crystals with direct gaps over 1.2 eV, it missed the refractive index measured below the gap by 3% on average, while Abbe numbers were about a quarter too high, and absorption near the edge was often only half the measured."}, "notes": ["If p, d or f levels of Sb form a band edge, spin–orbit coupling mixes them, which can brighten a weak or forbidden transition, though not one that parity forbids, and can shrink the spread between polarisations.", "The onsets share the error of HSE06's gap. In our tests on 31 oxides and halides of Zn, Cd, Ga, In, Ge, Sn or Sb, HSE06's gap was nearly always narrower than the measured one, by 0.55 eV on average.", "Coordinates of k are in the reciprocal axes of the conventional cell.", "The remaining notes are on the crystal's structure and ground state.", "The gap in r²SCAN is typically 20 to 30% too narrow, by our tests."], "values": {"refractive_index_at_long_wavelengths": 2.14, "electronic_permittivity": 4.56, "refractive_index_at_589_nm": 2.2, "refractive_index_at_589_nm_by_polarisation": {"along b": 2.13, "at 43° from a": 2.2, "at 29° from c": 2.27}, "birefringence_at_long_wavelengths": 0.122, "birefringence_at_589_nm": 0.138, "abbe_number": 24, "onset_of_direct_absorption_at_1_per_μm_eV": 4.0, "onset_above_band_gap_eV": 0.49, "onset_of_direct_absorption_at_10_per_μm_eV": 4.63, "direct_absorption_at_589_nm_per_μm": 0, "efficiency_of_an_ideal_solar_cell_0.5_μm_thick_by_direct_absorption_percent": 0.3}, "measured": ["Measured on Sb2O4 (cervantite, Pna21): refractive index 2 (at 589 nm, single value listed).", "Measured on Sb2O4 (phase not stated): refractive index 2 (at 589 nm, 298 K).", "Measured on Sb2O4 (cervantite, Pna21): refractive index 2 (at 589 nm)."], "structure": {"cell": {"a": 12.126, "b": 4.864, "c": 5.406, "beta": 104.22}, "sites": [["Sb", "4c", 0.25, 0.25, 0], ["Sb", "4e", 0, 0.2124, 0.25], ["O", "8f", 0.0938, 0.0876, 0.9657], ["O", "8f", 0.1924, 0.4484, 0.6761]], "relaxed_in": "r²SCAN", "starting_structure": "a measured one from the Crystallography Open Database"}, "ground_state": {"method": "r²SCAN", "program": "dft", "energy_above_hull_meV_per_atom": 0, "magnetic_order": "none"}, "notes_on_the_results": {"notes": ["Every transition is moved up by 0.69 eV, which makes the least direct gap 3.57 eV, as in HSE06. The band gap in HSE06 is 3.51 eV, and without phonons nothing is absorbed between the two.", "The transition across r²SCAN's least direct gap, at a point near k = (0.36, 0, 0.08), is weak: its Kane energy 2|p|²/m is 0.09 eV, as a mean over polarisations. The first transition at that point whose mean Kane energy is 1 eV or more lies 1.08 eV higher.", "Direct absorption that is under 1 per μm, but can still matter in a thick piece, begins at the least direct gap of 3.57 eV.", "Some polarisation reaches 1 per μm at 3.65 eV, and at 4.31 eV all of them do, a spread of 0.66 eV.", "Up to 11 eV, the mean ε₂, smoothed, has peaks of 4.6 at 5.2 eV, 6.0 at 7.4 eV and 5.0 at 8.8 eV."]}, "run_times": {"this_property": ["HSE06 single point with band energies (12 atoms, 60 k-points, bands at 3 k-points): 70 s on 16 vCPUs (AMD EPYC).", "r²SCAN single point with independent-particle optics, 2 runs (12 atoms, 120 k-points): 6 s (1 k-point for the optics, 19 empty bands) and 1.7 min (35 empty bands) on 4 vCPUs (AMD EPYC).", "Together these used 26 vCPU-minutes."]}}